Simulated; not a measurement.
{"formula": "CsSr2Nb3O10", "space_group": "P4/mmm", "property": "electronic permittivity and Born charges", "method": {"name": "HSE06 perturbation theory, with the ions held, on the structure from r²SCAN", "program": "dft", "known_error": "In our tests of HSE06 on 19 crystals without moments, the electronic permittivity was typically 2% from the measured one, and at worst 35% too low."}, "notes": ["The indices and the reflectance, at normal incidence, hold well below the gap and above the vibrations, and the polarisability is by Clausius and Mossotti's relation. A single permittivity is a mean over directions, and the single index and the reflectance follow from the mean electronic permittivity. The principal indices are listed lowest first, and the birefringence is their spread.", "Tensors have x along a and y in the plane of a and b, and a Born tensor is that of the atom at its site's listed position, with a row for each direction of the field. An element's sites are numbered in the structure's order.", "The structure's stability wasn't tested in HSE06.", "The remaining notes are on the crystal's structure and ground state.", "The gap in r²SCAN is typically 20 to 30% too narrow, by our tests."], "values": {"electronic_permittivity": 4.02, "refractive_index": 2.01, "principal_refractive_indices": [1.94, 2.038, 2.038], "birefringence": 0.097, "reflectance_below_the_gap": 0.112, "electronic_polarisability_Å3_per_formula_unit": 28.7, "electronic_permittivity_tensor": [[4.15, 0, 0], [0, 4.15, 0], [0, 0, 3.76]], "born_charges_e": [{"site": "Cs", "mean": 1.53, "tensor": [[1.36, 0, 0], [0, 1.36, 0], [0, 0, 1.86]]}, {"site": "Sr", "mean": 2.42, "tensor": [[2.52, 0, 0], [0, 2.52, 0], [0, 0, 2.22]]}, {"site": "Nb1", "mean": 7.42, "tensor": [[8.18, 0, 0], [0, 8.18, 0], [0, 0, 5.91]]}, {"site": "Nb2", "mean": 6.53, "tensor": [[7.09, 0, 0], [0, 7.09, 0], [0, 0, 5.42]]}, {"site": "O1", "mean": -3.07, "tensor": [[-6.25, 0, 0], [0, -1.74, 0], [0, 0, -1.22]]}, {"site": "O2", "mean": -1.96, "tensor": [[-1.14, 0, 0], [0, -1.14, 0], [0, 0, -3.61]]}, {"site": "O3", "mean": -2.59, "tensor": [[-1.94, 0, 0], [0, -1.94, 0], [0, 0, -3.89]]}, {"site": "O4", "mean": -2.9, "tensor": [[-5.51, 0, 0], [0, -1.79, 0], [0, 0, -1.41]]}]}, "structure": {"cell": {"a": 3.944, "c": 15.415}, "sites": [["Cs", "1a", 0, 0, 0], ["Sr", "2g", 0, 0, 0.3562], ["Nb", "1d", 0.5, 0.5, 0.5], ["Nb", "2h", 0.5, 0.5, 0.2178], ["O", "2e", 0, 0.5, 0.5], ["O", "2h", 0.5, 0.5, 0.1036], ["O", "2h", 0.5, 0.5, 0.3736], ["O", "4i", 0, 0.5, 0.2443]], "relaxed_in": "r²SCAN", "starting_structure": "a calculated one from the Materials Project"}, "ground_state": {"method": "r²SCAN", "program": "dft", "energy_above_hull_meV_per_atom": 0, "magnetic_order": "none"}, "run_times": {"this_property": ["HSE06 single point (16 atoms, 32 k-points): 12 s on 16 vCPUs (AMD EPYC).", "HSE06 DFPT permittivity and Born charges with their ground state (16 atoms, 32 k-points, further k-points of its own for the field's response): 69 s on 16 vCPUs (AMD EPYC).", "Together these used 22 vCPU-minutes."]}}